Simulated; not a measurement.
{"formula": "BiAlRhO6", "space_group": "P-31c", "property": "magnetic moments under pressure", "method": {"name": "r²SCAN, from cells of slightly less and more volume with the shape and atoms relaxed, at 0 K", "program": "dft", "known_error": "In our tests of r²SCAN on three strongly magnetic metals, the net moment's fall with pressure was within 12% of the measured one in two of them, but three times too small in YFe₂, and in 29 crystals whose d ln m/d ln V was 1 or more, another meta-GGA found no magnetic order in half, and typically differed by a factor of two in the rest."}, "notes": ["The values leave out spin–orbit coupling.", "The remaining notes are on the crystal's structure and ground state.", "Without a U, r²SCAN can turn an insulating oxide or halide with moments into a metal.", "The magnetic orders were compared without spin–orbit coupling, which is strong on Rh, and can change which is lowest.", "r²SCAN can give a metal moments that are too large, or that the real one lacks, and can choose the wrong order."], "caution": "Some of these results are doubtful; see the notes after them.", "structure": {"cell": {"a": 5.016, "c": 9.085}, "sites": [["Bi", "2b", 0, 0, 0], ["Al", "2c", "1/3", "2/3", 0.25], ["Rh", "2d", "2/3", "1/3", 0.25], ["O", "12i", 0.0102, 0.3634, 0.1346]], "relaxed_in": "r²SCAN", "starting_structure": "a calculated one from the Alexandria database"}, "values": {"log_moment_slope_with_log_volume": null, "hydrostatic_bulk_modulus_GPa": 145}, "ground_state": {"method": "r²SCAN", "program": "dft", "energy_above_hull_meV_per_atom": 81, "magnetic_order": "ferromagnetic"}, "notes_on_the_results": {"notes": ["With 2% less and more volume (steps of 0.02 in ln V), and the shape and atoms relaxed, in the same magnetic order, the pressure changes by +3.18 and −2.61 GPa, which is a bulk modulus of 145 GPa. Each 1% of volume changes a by 0.22% and c by 0.56%.", "The integral of the spin density's size, which is 0.13 μB per atom, changes by −1.56% when squeezed and by +2.91% when stretched. Those make no single slope, as where the spin state changes. The squeezed side alone gives a d ln m/d ln V of 0.78 and the stretched side 1.46, and neither counts as a result.", "The remaining notes are on the crystal's structure and ground state.", "The Rh ions lie on a symmetry axis and, by a rough count from the net moment, may have their d level partly filled. Uniform strains that split it led to no clearly lower state, but no run started from a Jahn–Teller distortion that alternates from ion to ion. So r²SCAN could have missed a gap that needs such a distortion, or an order of the orbitals or charges."]}, "run_times": {"this_property": ["r²SCAN relaxation in a fixed cell, 5 runs (18 atoms, 600 k-points, spin-polarised): from 21 s (1 step) to 41 s (4 steps) on 16 vCPUs (AMD EPYC), summing to 2.5 min."]}}